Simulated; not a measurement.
{"material": "amorphous ZrO₂", "defect": "Cl in place of O", "method": "These results are calculated by density functional theory, in the hybrid HSE06 unless a key names another functional. The film is modelled by 6 periodic cells, with no surface, which were chosen from 12 for a low energy and a wide gap. First the learned potential PET-MAD-S 1.6 quenched them from the melt at about 70 K/ps, with springs to keep hot anions from pairing. r²SCAN then aged each by keeping whichever of over 100 local disturbances lowered it, and r²SCAN+rVV10 relaxed it to zero stress. Plain r²SCAN then relaxed its atoms once more. Each site is a random O atom of a cell. The film only relaxes about the defect, and isn't melted or annealed with it, so an impurity that was there during growth may be bonded otherwise. Our plane-wave PAW DFT code relaxed each charge at fixed volume and spin, first in r²SCAN (500 eV) from distorted starts and from the neighbouring charges' structures, and then in HSE06 (450 eV) from the best of those, at Γ. Spin–orbit coupling and zero-point motion are left out. Charged cells have Kumagai and Oba's correction, and vertical levels that of Gake et al., both in our own code, with the film's dielectric constants from perturbation theory in r²SCAN, at Γ in one to three of its cells.", "known_error": "In our tests, mostly on vacancies, H and main-group guests in oxides and nitrides, a site's thermodynamic level in HSE06 moved by 0.05 eV in VASP at the same structures (root mean square), by 0.2 in a cell four times as large, and by 0.2 with 60% more starts, which moved a mean of six sites by 0.1. Most hardly moved, and a few by 1 eV or more. Those starts moved HSE06's vertical levels by 0.4 eV, and formation energies in both HSE06 and r²SCAN by 0.2, apart from two sites in Si₃N₄. Where we compared them, HSE06's gaps of such cells lay from about 1.5 eV under measured ones (SiO₂ and AlN) to about 1 over (Nb₂O₅), so whether a level near an edge is in a real film's gap isn't settled.", "check_against_measurements": "In HSE06, eleven vertical levels in amorphous oxides were 0.9 eV from measured absorption, photoemission and detrapping energies (root mean square), which misses our bar of 0.6, though an absorption also has the attraction that these leave out. The error in a change was 1.2 eV, against 2.1 for predicting none. HSE06's thermodynamic levels in two silicate glasses failed against redox potentials in melts: under 80% of pairs were in order, and changes were worse than predicting none. A melt compensates each charge and these cells don't, and the errors follow the defect's charge, by about 1 eV for each unit.", "definitions": "A level is the Fermi level at which two relaxed charges are equal in energy, whatever barrier lies between them. A vertical level keeps the atoms of its first charge, and has no attraction between electron and hole. Each method's edges are its own highest filled and lowest empty levels of the same cell with nothing added. They can be tail states, and they and the film's own traps can lie on the miscoordinated atoms that a fast quench leaves. U is the level at which a charge gains an electron less that at which it loses one. It is given only at sites where every carrier is on or beside the defect, so its mean needn't be the difference of the mean levels. A carrier counts as spread if under about half of it lies in a sphere of 15 atoms' volume. So small a cell can't hold a shallow, hydrogen-like state. A state with no unpaired electron is spin-restricted. Each method has its own state of each charge, which is the lowest that it found, except that one with a spread carrier has to be 0.7 eV lower to count, and one with a carrier trapped elsewhere 0.5 eV. Charges that weren't tried can be lower, as the film itself can trap further carriers. A bond is any contact within 0.45 Å of the covalent radii's sum that no third atom bridges at over 80°. Formation energies have the Fermi level at the method's own valence edge, and exchange atoms with Cl₂ molecules and O₂ molecules. They leave out what the glass itself gained, where undoing the defect shows a gain. An atom's spin or share is that in its Voronoi cell.", "charges_tried": ["+1", "0", "−1"], "site": "3 of 6", "place_angstrom": [7.24, 2.45, 10.12], "bonds_of_the_O_that_was_there_in_r2scan": "Zr at 1.96, Zr at 2.01 Å", "the_host_cells_atoms_by_number_of_bonds_in_r2scan": {"O": {"2": 2, "3": 44, "4": 26}, "Zr": {"5": 1, "6": 14, "7": 17, "8": 4}}, "structure_before_relaxing_made_from_the_r2scan_host": {"lattice_angstrom": [[10.934, -0.122, 0.162], [-0.114, 11.28, 0.072], [0.161, 0.07, 10.862]], "positions_angstrom": {"O1": [3.13, 9.31, 3.2], "O2": [2.6, 5.38, 9.8], "O3": [5.47, 4.79, 5.38], "O4": [10.8, 6.61, 10.31], "O5": [4.55, 7.03, 3.26], "O6": [2.62, 10.76, 8.12], "O7": [4.6, 0.75, 9.43], "O8": [3.43, 4.46, 2.07], "O9": [6.38, 7.21, 7.99], "O10": [10.29, 1.44, 11.53], "O11": [7.09, 6.42, 3.68], "O12": [6.81, 1.28, 4.74], "O13": [9.45, -0.11, 6.65], "O14": [0.7, 9.49, 3.93], "O15": [7.52, 9.7, 7.96], "O16": [8.4, 7.69, 9.93], "O17": [2.09, 2.19, 8.44], "O18": [2.09, 0.56, 2.9], "O19": [9.95, 2.79, 7.47], "O20": [8.09, 10.7, 4.19], "O21": [4.83, 9.09, 8.9], "O22": [7.8, 10.85, 10.19], "O23": [1.36, 7.56, 6.01], "O24": [4.35, 2.72, 0.36], "O25": [3.5, 4.63, 7.32], "O26": [9.49, 7.07, 3.08], "O27": [10.01, 9.75, 10.71], "O28": [2.85, 8.97, 0.73], "O29": [9.56, 6.37, 6.43], "O30": [8.59, 5.69, 1.14], "O31": [11.3, 3.45, 9.98], "O32": [6.01, 9.33, 2.89], "O33": [0.92, 5.54, 1.14], "O34": [10.4, 11.09, 2.65], "O35": [4.42, 11.37, 4.52], "O36": [10.81, 5.21, 4.39], "O37": [1.76, 3.09, 3.58], "O38": [4.76, 0.81, 1.92], "O39": [8.69, 3.93, 5.16], "O40": [4.44, 7.04, 6.27], "O41": [0.84, 10.7, 6.16], "O42": [-0.87, 3.77, 2.12], "O43": [10.79, 1.36, 4.8], "O44": [3.03, 5.32, 4.55], "O45": [4.48, 3.01, 3.83], "O46": [6.97, 3.86, 3.37], "O47": [7.43, 1.69, 7.17], "O48": [7.08, 4.29, 7.31], "O49": [3.61, 6.7, 0.73], "O50": [1.58, 7.08, 3.39], "O51": [0.49, 8.33, 1.2], "O52": [8.52, -2.15, 1.88], "O53": [2.6, 1.38, 5.91], "O54": [9.32, 8.7, 5.12], "O55": [7.27, 0.68, 1.59], "O56": [3.28, 9.25, 5.98], "O57": [-0.09, 0.63, 8.6], "O58": [2.0, -0.06, 10.96], "O59": [5.85, 5.12, 1.22], "O60": [8.75, 4.98, 9.45], "O61": [4.89, 2.57, 6.55], "O62": [2.16, 8.43, 9.18], "O63": [5.61, 5.13, 9.49], "O64": [1.75, 2.48, 11.95], "O65": [5.15, 10.12, 0.27], "O66": [11.18, 5.35, 8.0], "O67": [6.61, 9.12, 5.47], "O68": [5.36, 10.92, 7.0], "O69": [6.27, 7.72, 11.27], "O70": [10.48, 8.63, 8.12], "O71": [1.26, 3.57, 6.27], "Zr72": [6.75, 3.14, 5.47], "Zr73": [9.7, 6.71, 8.46], "Zr74": [10.09, 10.6, 4.74], "Zr75": [8.11, 3.04, 8.47], "Zr76": [9.52, 7.8, 0.93], "Zr77": [0.22, 1.96, 2.57], "Zr78": [1.01, 1.56, 10.16], "Zr79": [1.61, 5.07, 3.0], "Zr80": [6.15, 0.06, 3.25], "Zr81": [8.96, -0.27, 1.03], "Zr82": [0.53, 1.47, 6.7], "Zr83": [10.26, 4.59, 0.39], "Zr84": [1.49, 9.95, 1.99], "Zr85": [1.77, 4.26, 8.33], "Zr86": [3.31, 3.48, 5.48], "Zr87": [4.24, 4.82, 10.97], "Zr88": [5.41, 5.53, 7.36], "Zr89": [6.99, 5.89, -0.26], "Zr90": [7.69, 8.39, 3.82], "Zr91": [8.64, 5.02, 3.35], "Zr92": [4.13, 0.97, 7.46], "Zr93": [3.44, 10.21, 9.93], "Zr94": [5.26, 5.06, 3.3], "Zr95": [5.36, 8.72, 6.94], "Zr96": [4.59, 8.38, 1.72], "Zr97": [3.38, 2.28, 2.22], "Zr98": [1.96, 7.23, 10.82], "Zr99": [10.34, 4.45, 6.24], "Zr100": [7.32, 11.15, 6.26], "Zr101": [2.62, 10.86, 4.73], "Zr102": [10.79, 7.36, 4.73], "Zr103": [9.37, 10.25, 8.75], "Zr104": [3.12, 7.51, 4.69], "Zr105": [1.57, 9.12, 7.35], "Zr106": [6.62, 9.15, 9.83], "Zr107": [5.93, 1.19, 10.98], "Cl108": [7.24, 2.45, 10.12]}}, "gap_in_hse06_ev": 5.15, "gap_in_r2scan_ev": 3.99, "levels": [{"charges": "+1/0", "above_valence_edge_in_hse06_ev": 4.17, "below_conduction_edge_in_hse06_ev": 0.97, "above_valence_edge_in_r2scan_ev": 3.43, "notes_on_hse06": ["Here a carrier lies mainly on the film's atoms beyond the defect's first neighbours at charge 0, in a trap that the film has anyway or that the defect made."]}, {"charges": "0/−1", "above_valence_edge_in_hse06_ev": 4.21, "below_conduction_edge_in_hse06_ev": 0.94, "above_valence_edge_in_r2scan_ev": 3.53, "notes_on_hse06": ["Here a carrier lies mainly on the film's atoms beyond the defect's first neighbours at charge 0 and −1, in a trap that the film has anyway or that the defect made."]}], "states_in_hse06": [{"charge": "+1", "unpaired_electrons": 0, "lowest_of_the_charges_tried_at_fermi_levels": "below 4.17 eV", "formation_energy_in_hse06_ev": -1.29, "formation_energy_in_r2scan_ev": -0.69, "correction_included_in_hse06_ev": 0.18, "bonds_of_the_added_Cl": "Zr at 2.52, Zr at 2.72, Zr at 3.06 Å", "other_minima": [{"uncorrected_energy_over_this_in_hse06_ev": 0.08, "unpaired_electrons": 0}], "unpaired_electrons_tried_in_either_method": [0], "starts": {"HSE06": 3, "r²SCAN": 8}, "largest_force_ev_per_angstrom": 0.025, "relaxed_positions_of_atoms_that_moved_over_0.15_angstrom": {"O9": [6.46, 7.19, 7.72], "O12": [7.05, 1.22, 4.98], "O15": [7.6, 9.73, 8.12], "O17": [2.28, 2.26, 8.63], "O19": [9.79, 2.81, 7.3], "O20": [8.25, 10.63, 3.62], "O22": [7.76, 10.9, 10.41], "O24": [4.48, 2.67, 0.47], "O34": [10.55, 11.01, 2.64], "O38": [4.74, 0.7, 2.04], "O47": [7.4, 1.42, 8.04], "O48": [7.01, 4.1, 7.19], "O52": [8.34, -2.35, 1.69], "O55": [7.19, 0.69, 1.75], "O60": [8.65, 5.14, 9.22], "O67": [6.63, 9.49, 5.44], "O68": [5.27, 10.95, 7.15], "Zr72": [6.68, 3.21, 5.25], "Zr75": [8.2, 3.16, 8.4], "Zr80": [6.22, -0.04, 3.46], "Zr81": [8.89, -0.34, 1.34], "Zr82": [0.43, 1.44, 6.58], "Zr92": [4.05, 1.08, 7.59], "Zr100": [7.25, 11.28, 6.69], "Zr103": [9.43, 10.33, 8.93], "Zr107": [5.85, 1.01, 11.18], "Cl108": [7.71, 2.97, 10.86]}}, {"charge": "0", "unpaired_electrons": 1, "carriers": "some trapped elsewhere in the film", "lowest_of_the_charges_tried_at_fermi_levels": "above 4.17 eV and below 4.21 eV", "formation_energy_in_hse06_ev": 2.88, "formation_energy_in_r2scan_ev": 2.74, "bonds_of_the_added_Cl": "Zr at 2.56, Zr at 2.70, Zr at 3.05 Å", "atoms_with_most_spin": [{"atom": "Zr99", "spin": 0.31, "from_the_added_atom_angstrom": 5.5, "bonds": "O at 2.09, O at 2.10, O at 2.10, O at 2.11, O at 2.13, O at 2.17 Å"}, {"atom": "Zr75", "spin": 0.23, "from_the_added_atom_angstrom": 2.6, "bonds": "O at 1.97, O at 1.99, O at 2.00, O at 2.15, Cl at 2.56 Å"}, {"atom": "Zr73", "spin": 0.12, "from_the_added_atom_angstrom": 4.8, "bonds": "O at 2.04, O at 2.06, O at 2.10, O at 2.18, O at 2.19, O at 2.29 Å"}], "other_minima": [{"uncorrected_energy_over_this_in_hse06_ev": 0.85, "unpaired_electrons": 1}], "unpaired_electrons_tried_in_either_method": [1], "starts": {"HSE06": 3, "r²SCAN": 17}, "largest_force_ev_per_angstrom": 0.027, "relaxed_positions_of_atoms_that_moved_over_0.15_angstrom": {"O9": [6.55, 7.2, 7.61], "O12": [7.06, 1.23, 4.99], "O15": [7.66, 9.82, 8.23], "O17": [2.31, 2.25, 8.64], "O19": [9.95, 2.72, 7.28], "O20": [8.25, 10.63, 3.61], "O21": [5.03, 9.05, 8.96], "O22": [7.46, 11.1, 10.57], "O24": [4.45, 2.69, 0.48], "O27": [9.77, 9.84, 10.68], "O29": [9.72, 6.5, 6.35], "O35": [4.46, 11.48, 4.67], "O38": [4.73, 0.71, 2.07], "O47": [7.45, 1.6, 7.86], "O52": [8.28, -2.29, 1.65], "O55": [7.19, 0.84, 1.88], "O57": [0.05, 0.66, 8.52], "O65": [5.04, 10.07, 0.4], "O67": [6.66, 9.5, 5.47], "O68": [5.32, 10.96, 7.19], "Zr72": [6.71, 3.22, 5.33], "Zr75": [8.36, 3.3, 8.33], "Zr80": [6.21, -0.02, 3.5], "Zr81": [8.81, -0.26, 1.32], "Zr82": [0.5, 1.45, 6.56], "Zr92": [4.08, 1.07, 7.62], "Zr100": [7.27, 11.35, 6.73], "Zr103": [9.59, 10.24, 8.72], "Zr106": [6.74, 9.26, 10.05], "Zr107": [5.88, 0.98, 11.21], "Cl108": [7.65, 2.97, 10.77]}}, {"charge": "−1", "unpaired_electrons": 0, "carriers": "some trapped elsewhere in the film", "lowest_of_the_charges_tried_at_fermi_levels": "above 4.21 eV", "formation_energy_in_hse06_ev": 7.09, "formation_energy_in_r2scan_ev": 6.27, "correction_included_in_hse06_ev": 0.01, "bonds_of_the_added_Cl": "Zr at 2.58, Zr at 2.65, Zr at 3.09 Å", "trapped_pairs": [{"what": "a pair of electrons", "mainly_on": [{"atom": "Zr75", "share": 0.23, "from_the_added_atom_angstrom": 2.6, "bonds": "O at 1.98, O at 2.00, O at 2.06, O at 2.13, Cl at 2.58 Å"}, {"atom": "Zr99", "share": 0.23, "from_the_added_atom_angstrom": 5.5, "bonds": "O at 2.09, O at 2.10, O at 2.12, O at 2.14, O at 2.15, O at 2.19 Å"}, {"atom": "Zr73", "share": 0.19, "from_the_added_atom_angstrom": 4.8, "bonds": "O at 2.04, O at 2.08, O at 2.10, O at 2.23, O at 2.28, O at 2.35 Å"}]}], "other_minima": [{"uncorrected_energy_over_this_in_hse06_ev": 0.08, "unpaired_electrons": 0}, {"uncorrected_energy_over_this_in_hse06_ev": 0.77, "unpaired_electrons": 2}], "unpaired_electrons_tried_in_either_method": [0, 2], "starts": {"HSE06": 4, "r²SCAN": 25}, "largest_force_ev_per_angstrom": 0.018, "relaxed_positions_of_atoms_that_moved_over_0.15_angstrom": {"O9": [6.55, 7.28, 7.62], "O12": [7.04, 1.22, 4.87], "O15": [7.66, 9.88, 8.2], "O17": [2.28, 2.21, 8.59], "O19": [10.1, 2.75, 7.31], "O20": [8.27, 10.63, 3.55], "O21": [5.03, 9.07, 8.93], "O22": [7.42, 11.11, 10.53], "O26": [9.46, 7.23, 3.01], "O27": [9.74, 9.84, 10.62], "O29": [9.8, 6.54, 6.29], "O34": [10.52, 11.05, 2.55], "O35": [4.45, 11.46, 4.66], "O36": [10.73, 5.28, 4.25], "O38": [4.71, 0.7, 2.05], "O47": [7.5, 1.89, 7.32], "O51": [0.44, 8.43, 1.08], "O52": [8.25, -2.29, 1.59], "O55": [7.18, 0.83, 1.83], "O57": [0.05, 0.63, 8.49], "O60": [8.8, 5.07, 9.58], "O63": [5.59, 5.34, 9.5], "O65": [5.03, 10.05, 0.39], "O66": [11.35, 5.42, 7.97], "O67": [6.67, 9.54, 5.43], "O68": [5.37, 11.0, 7.2], "Zr73": [9.68, 6.54, 8.37], "Zr75": [8.47, 3.44, 8.25], "Zr80": [6.19, -0.02, 3.45], "Zr81": [8.8, -0.26, 1.27], "Zr82": [0.54, 1.46, 6.54], "Zr92": [4.05, 1.05, 7.61], "Zr100": [7.29, 11.37, 6.62], "Zr103": [9.62, 10.2, 8.65], "Zr106": [6.75, 9.25, 10.02], "Zr107": [5.85, 0.97, 11.19], "Cl108": [7.55, 2.91, 10.6]}}]}